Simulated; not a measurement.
{"formula": "Ba12Au5O2", "space_group": "C2/m", "property": "Mössbauer parameters", "of": {"nucleus": "197Au"}, "method": {"name": "r²SCAN", "program": "dft", "known_error": "Those of linear gold(I) were 11 to 38% too small, and those of square-planar gold(III) up to 1.9 mm/s off, most of all where the measured one is near zero."}, "notes": ["Spin–orbit coupling is left out, which can move the gradients at and beside Au. In our tests it moved some heavy elements' by next to nothing, and Bi's in Bi₂Se₃ by over half.", "The line was fitted to shifts from −1.47 to +2.45 mm/s, so one outside that range may be further off."], "caution": "Some of these results are doubtful; see the notes after them.", "values": {"sites": {"Au1": {"isomer_shift_mm_per_s": null, "quadrupole_splitting_mm_per_s": -2.03, "Vzz_1e21_V_per_m2": -18.4, "asymmetry": 0.48, "Vzz_axis": "along b"}, "Au2": {"isomer_shift_mm_per_s": null, "quadrupole_splitting_mm_per_s": 0.45, "Vzz_1e21_V_per_m2": 4.12, "asymmetry": 0.4, "Vzz_axis": "at 44° to its shortest bond (to Ba)"}, "Au3": {"isomer_shift_mm_per_s": null, "quadrupole_splitting_mm_per_s": 1.32, "Vzz_1e21_V_per_m2": 12.2, "asymmetry": 0.34, "Vzz_axis": "towards a neighbouring Ba"}}}, "structure": {"cell": {"a": 17.03, "b": 9.016, "c": 10.604, "beta": 108.26}, "sites": [["Ba", "4i", 0.0042, 0, 0.689], ["Ba", "4i", 0.497, 0, 0.7499], ["Ba", "8j", 0.1484, 0.2723, 0.5712], ["Ba", "8j", 0.1555, 0.2503, 0.0801], ["Au", "2a", 0, 0, 0], ["Au", "4i", 0.2962, 0, 0.655], ["Au", "4i", 0.3078, 0, 0.148], ["O", "4h", 0, 0.1798, 0.5]], "relaxed_in": "r²SCAN", "starting_structure": "a calculated one from the Alexandria database"}, "ground_state": {"method": "r²SCAN", "program": "dft", "energy_above_hull_meV_per_atom": 73, "magnetic_order": "none", "kind_of_order_is_decided_in_this_method": false}, "notes_on_the_results": {"notes": ["The parameters are for atoms at rest. Velocities are for the γ ray of 77.3 keV. The splitting has the sign of eQVzz, for the ground level's tabulated quadrupole moment Q of +547 mb (Stone, IAEA, INDC(NDS)-0833, 2021). A site's number counts its element's sites in the structure's order.", "At Au1 the isomer shift comes out as +8.27 mm/s.", "At Au2 the isomer shift comes out as +7.34 mm/s.", "At Au2, a coarser mesh of k-points changes the quadrupole splitting by 0.10 mm/s.", "At Au3 the isomer shift comes out as +7.72 mm/s.", "At Au3, a coarser mesh of k-points changes the quadrupole splitting by 0.10 mm/s.", "By Löwdin's projections in the DFT code, Au1's d orbitals hold 9.73 electrons, and dxy + dx²−y² − (dxz + dyz)/2 − dz² is 0.00, with z along the axis of Vzz; Au2's d orbitals hold 9.71 electrons, and dxy + dx²−y² − (dxz + dyz)/2 − dz² is 0.00, with z along the axis of Vzz; Au3's d orbitals hold 9.70 electrons, and dxy + dx²−y² − (dxz + dyz)/2 − dz² is +0.02, with z along the axis of Vzz. These counts move charge from anions to cations, so they compare only between sites with like neighbours, and to about 0.03 electron. A positive imbalance makes Vzz more positive, but uneven p orbitals, which aren't counted, often outweigh it.", "The isomer shift is against a source in Pt, from the density at the nucleus by a straight line that is fitted to the measured shifts of 12 sites. It misses those by nearly a fifth of their range, so the shift isn't given as a value.", "The remaining notes are on the crystal's structure and ground state.", "Started from a learned potential's guess instead, DFT relaxes the crystal into another form, with space group C2/m and 39.27 Å³ per atom, which is 4 meV per atom lower.", "Another structure of this formula, one from Alexandria in space group C2/m too but with its atoms arranged differently, lies 6 meV per atom below the crystal."]}, "run_times": {"this_property": ["r²SCAN single point with electric field gradients (19 atoms, 240 k-points): 45 s on 16 vCPUs (Intel Xeon).", "r²SCAN single point with electric field gradients on a coarser k-mesh as a check (19 atoms, 135 k-points): 2.3 min on 4 vCPUs (Intel Xeon).", "r²SCAN single point (19 atoms, 135 k-points): 47 s on 16 vCPUs (Intel Xeon).", "Together these used 34 vCPU-minutes."]}}